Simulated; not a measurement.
{"formula": "Y2ScPt3Si4", "space_group": "P-4m2", "property": "optical response and colour of a metal", "method": {"name": "r²SCAN", "program": "dft", "known_error": "In our tests on 21 metals, its reflectance near 633 nm missed the measured one by 4 percentage points in the median, but by 19 to 28 in copper, TiN and AuAl₂, and in an earlier test by 38 in VN."}, "notes": ["The spectrum is that of independent particles, without local fields or spin–orbit coupling. The free electrons' damping isn't calculated, but taken as 0.1 eV. The transitions between bands are smeared by 0.1 eV, and their lifetimes, which would smooth peaks and dips, are left out.", "A reflectance is a flat surface's at normal incidence, and the colour is that of its mirror reflection in daylight. They and ε are means over polarisations. The film is free-standing and has that mean ε, and the sunlight is AM1.5G. The sphere is far smaller than the wavelength, and a value for a range is a mean over photon energy.", "The lowest plasmon is taken as the first energy at which ε₁ rises through zero with an ε₂ under 2, or under 5 if that zero is sharp. The strongest peak of energy loss can lie far higher. Over 8 eV ε₁ often grazes zero, so the plasmon can be many eV wide, and another zero could have counted. Its energy hasn't been tested against measurement."], "values": {"unscreened_plasma_energy_of_free_electrons_eV": 3.78, "least_unscreened_plasma_energy_over_polarisations_eV": 1.99, "polarisation_of_plasmon_and_onset": "across c", "lowest_plasmon_eV": 17.4, "interband_onset_eV": null, "reflectance_percent": {"450 nm": 42, "550 nm": 48, "633 nm": 50, "650 nm": 49}, "permittivity_at_633_nm": {"ε1": 1.7, "ε2": 18}, "interband_ε2": {"0.5 eV": 56, "0.75 eV": 30, "1 eV": 21, "1.25 eV": 19, "1.5 eV": 19, "2 eV": 18, "3 eV": 13, "5 eV": 8.5}, "colour_CIELAB": {"L*": 75, "a*": 2, "b*": 7, "C*": 7}, "sunlight_absorbed_by_an_opaque_piece_percent": 47, "daylight_through_a_10_nm_film_percent": 31, "width_of_hyperbolic_range_eV": 0.0, "absorption_of_a_small_sphere_in_water_um2_per_um3": {"400 to 700 nm": 17, "700 to 1350 nm": 7.1}, "mean_interband_ε2_from_800_to_2500_nm": 25}, "structure": {"cell": {"a": 4.116, "c": 10.641}, "sites": [["Y", "2g", 0, 0.5, 0.2603], ["Sc", "1a", 0, 0, 0], ["Pt", "1b", 0.5, 0.5, 0], ["Pt", "2g", 0, 0.5, 0.6188], ["Si", "1c", 0.5, 0.5, 0.5], ["Si", "1d", 0, 0, 0.5], ["Si", "2g", 0, 0.5, 0.8453]], "relaxed_in": "r²SCAN", "starting_structure": "a calculated one from the Alexandria database"}, "ground_state": {"method": "r²SCAN", "program": "dft", "energy_above_hull_meV_per_atom": 89, "magnetic_order": "none"}, "notes_on_the_results": {"notes": ["The free electrons' plasma energy is 3.78 eV (4.4 across c and 2.0 along c). The plasmon is given for light polarised across c, where the crystal conducts best. That polarisation's ε₁ first rises through zero at 1.50 eV, but with an ε₂ of 15 that is too damped to count as a plasmon. The lowest zero that is sharp, or has little loss, is the plasmon at 17.40 eV.", "For light polarised across c, the ε₂ of the transitions between bands is already over 1 at 0.3 eV, the lowest energy that is looked at, so no onset is given. A clear window, in which it stays under 1 just above the plasmon, is looked for only where the plasmon lies under 5 eV.", "At 633 nm, depending on the polarisation, it reflects 47% across c and 56% along c, a contrast of 9 points.", "The absorption of a small sphere of it in water has no strong, clear peak between 0.5 and 5 eV, but rises to 52 μm² per μm³ by 5 eV. The sphere's plasmon needs ε₁ near −3.5 and a small ε₂.", "From 4.67 eV to 6.37 eV, ε₁ is negative for one polarisation and positive for another, and that is the widest of several such stretches. But to count as hyperbolic it has to be larger in size than ε₂ in both, and no such range is 0.05 eV wide. Within that stretch it comes nearest at 5.36 eV, where ε is 1.4 + 7.1i across c and −3.0 + 7.9i along c."]}, "run_times": {"this_property": ["r²SCAN single point with independent-particle optics (10 atoms, 324 k-points, 162-point k-mesh for the optics, 137 bands, k·p interpolation between the k-points): 2.2 min on 4 vCPUs (Intel Xeon)."]}}